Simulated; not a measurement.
{"formula": "La2Ga3Al3", "space_group": "P-6m2", "property": "plasma frequency and Fermi velocity", "method": {"name": "r²SCAN", "program": "The DFT code and BoltzTraP2 26.3.1", "known_error": "In our tests on 28 metals, its plasma frequencies missed the measured ones by 13% in the median and were mostly too high, most of all in the magnets Fe and FeSn, at 1.7 and 2.6 times the measured."}, "notes": ["BoltzTraP2 interpolated the bands from 264 irreducible k-points. The sums over the Fermi surface are at 300 K, without spin–orbit coupling. The plasma frequency is Drude's, unscreened. All electrons are taken to have one mean free path λ, which isn't calculated. Correlations that make electrons heavier are left out."], "values": {"plasma_frequency_eV": 3.41, "rms_fermi_velocity_1e5_m_per_s": 5.5, "resistivity_times_mean_free_path_1e-16_ohm_m2": 25.0, "lowest_plasma_frequency_eV": 2.65, "highest_plasma_frequency_eV": 4.56, "resistivity_times_mean_free_path_along_best_axis_1e-16_ohm_m2": 14.0, "resistivity_times_mean_free_path_along_worst_axis_1e-16_ohm_m2": 41.0}, "structure": {"cell": {"a": 6.718, "c": 4.483}, "sites": [["La", "1a", 0, 0, 0], ["La", "1d", "1/3", "2/3", 0.5], ["Ga", "3j", 0.5296, 0.4704, 0], ["Al", "3k", 0.8027, 0.1973, 0.5]], "relaxed_in": "r²SCAN", "starting_structure": "a calculated one from the Open Quantum Materials Database"}, "ground_state": {"method": "r²SCAN", "program": "dft", "energy_above_hull_meV_per_atom": 43, "magnetic_order": "none"}, "notes_on_the_results": {"notes": ["The plasma frequency is 2.65 eV in the ab plane and 4.56 along c, with a root mean square of 3.41. On their own k-mesh, these sums have 0.32 states per eV and atom at the Fermi level.", "The resistivity times λ is 41.0 × 10⁻¹⁶ Ω m² in the ab plane and 14.0 along c, with a harmonic mean of 25.0."]}, "run_times": {"this_property": ["r²SCAN single point with band energies, 2 runs (8 atoms, 324 k-points): 15 s (bands at 48 k-points) and 18 s (bands at 112 k-points) on 4 vCPUs (AMD EPYC).", "r²SCAN single point with band energies, 3 runs (8 atoms, 324 k-points): from 10 s (bands at 264 k-points) to 15 s (bands at 320 k-points) on 16 vCPUs (AMD EPYC), summing to 40 s.", "BoltzTraP2, band interpolation and Boltzmann transport, 3 runs (8 atoms): from 4 s (4 bands, 48 irreducible k-points) to 6 s (5 bands, 264 irreducible k-points) on 4 vCPUs, summing to 15 s.", "Together these used 14 vCPU-minutes."]}}